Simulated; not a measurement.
{"formula": "ZrSiS", "space_group": "P4/nmm", "property": "the elastic constants, and the bulk, shear and Young's moduli", "method": {"name": "small strains, starting from the crystal as relaxed in LAK", "program": "VASP 6.6.1", "run_in": "LAK", "as_run": ["VASP strained the relaxed crystal, in LAK."], "in_general": "The cell is strained slightly along each independent direction, its atoms are relaxed, and the elastic constants are read from the stresses, in the ground state's own method and magnetic order. The moduli are Hill's means for a dense polycrystal at 0 K. They say how a perfect crystal gives at first, and nothing of when it yields or breaks. Our DFT code, VASP or ABINIT gives the forces and stresses, and our own scripts fit the constants to them. Outside our DFT code they also relax the atoms, and they correct VASP's stress for its cutoff."}, "notes": ["VASP strained the relaxed crystal, in LAK."], "values": {"bulk_modulus_in_GPa": 123, "shear_modulus_in_GPa": 88, "Young's_modulus_in_GPa": 213}, "structure": {"origin_choice": 2, "cell": {"a": 3.573, "c": 8.263}, "sites": [["Zr", "2c", 0.25, 0.25, 0.2658], ["Si", "2a", 0.75, 0.25, 0], ["S", "2c", 0.25, 0.25, 0.6251]], "relaxed_in": "LAK", "starting_structure": "a measured one from the Crystallography Open Database"}, "notes_on_the_results": {"notes": ["Elastic constants in GPa (atoms relaxed under strains of about 2%, x along a and y in the plane of a and b): C₁₁ = 269, C₁₂ = 64.3, C₁₃ = 79.5, C₃₃ = 156, C₄₄ = 90.1, C₆₆ = 124.", "A polycrystal, by Hill's mean: bulk modulus 123 GPa, shear modulus 88.1 GPa, Young's modulus 213 GPa, Poisson's ratio 0.21."]}, "run_times": {"this_calculation": ["The learned potential PET-OMat, finite-difference Hessian to precondition DFT's relaxation, 4 runs (6 atoms): 10 to 11 s each on 4 vCPUs (AMD EPYC), summing to 41 s.", "VASP, LAK relaxation in a fixed cell for the elastic constants, 2 runs (6 atoms, 2,888 k-points): 6.7 min (3 steps) and 19 min (4 steps) on 32 vCPUs (AMD EPYC).", "VASP, LAK relaxation in a fixed cell for the elastic constants, 2 runs (6 atoms, 2,888 k-points, 4 steps): 12 to 13 min each on 16 vCPUs (AMD EPYC).", "Together these used 21 vCPU-hours."]}}